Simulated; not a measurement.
{"formula": "Cs2Na2CeS4", "space_group": "C2/m", "property": "relaxed structure and formation energy", "method": {"name": "r²SCAN+rVV10", "program": "dft", "known_error": "On compounds with a large volume per atom in our tests, it missed measured formation enthalpies by 0.06 eV per atom and volumes by 1.7% on average. Its competing phases and elements may have used any of our builds. Put on one zero, their energies agreed within 0.13 meV per atom in nine of ten, but about one magnetic run in fifty ended in another state."}, "notes": ["A learned potential took the relaxation's first steps, and DFT finished it. No distortion of lower symmetry was looked for, except any that an order of spins or orbitals brings, so the crystal may be unstable against one.", "The hull is built from a list of measured and predicted phases of these elements, in the same method. Most of those were relaxed by a learned potential and then loosely by DFT, which in a few left the potential's cell as it was.", "A label such as S1 counts that element's sites, in the structure's order.", "The formation energy is relative to bcc Cs, bcc Na, fcc Ce and orthorhombic S₈.", "Our list of phases has no other structure of this formula, so none was compared.", "r²SCAN leaves the 4f electron of trivalent Ce at the Fermi level, which can make an insulator a metal. A partly filled 4f shell has several states in r²SCAN, and a calculation can end in one that is up to 0.1 eV per atom above the lowest.", "The gap in r²SCAN+rVV10 is typically 20 to 30% too narrow, by our tests."], "caution": "Some of these results are doubtful; see the notes after them.", "structure": {"cell": {"a": 15.926, "b": 4.331, "c": 7.988, "beta": 109.97}, "sites": [["Cs", "4i", 0.1368, 0, 0.5588], ["Na", "4i", 0.3207, 0, 0.0261], ["Ce", "2a", 0, 0, 0], ["S", "4i", 0.1823, 0, 0.1637], ["S", "4i", 0.4929, 0, 0.2205]], "relaxed_in": "r²SCAN+rVV10", "before_relaxation": {"source": "a calculated one from the Alexandria database", "space_group": "C2/m", "cell": {"a": 16.126, "b": 4.394, "c": 8.143, "beta": 110.42}, "sites": [["Cs", "4i", 0.1371, 0, 0.555], ["Na", "4i", 0.3214, 0, 0.0244], ["Ce", "2a", 0, 0, 0], ["S", "4i", 0.1821, 0, 0.1623], ["S", "4i", 0.4943, 0, 0.2161]]}}, "values": {"formation_energy_eV_per_atom": -1.613, "energy_above_hull_meV_per_atom": 35, "cohesive_energy_eV_per_atom": 3.89, "band_gap_eV": 1.22, "gap_is_direct": true, "least_direct_gap_eV": 1.22, "density_g_per_cm3": 3.72, "volume_Å3_per_atom": 28.77, "magnetic_order": "none", "dimensions_of_bonding": 3, "is_polar": false, "nearest_neighbours_Å": {"Na–S": 2.63, "Ce–S": 2.75, "Cs–S": 3.47}, "neighbours": {"Cs": "7 S at 3.47 to 3.81 Å and 3 Na (2 at 3.82 and 1 at 3.88 Å)", "Na": "4 S (2 at 2.63, 1 at 2.65 and 1 at 2.78 Å) [NaS₄ tetrahedron, angles 99 to 125°]", "Ce": "6 S (2 at 2.75 and 4 at 2.82 Å) [CeS₆ octahedron, angles 80 to 100°]", "S1": "3 Na (2 at 2.63 and 1 at 2.78 Å), 1 Ce at 2.75 Å and 3 Cs (1 at 3.47 and 2 at 3.68 Å)", "S2": "1 Na at 2.65 Å, 2 Ce at 2.82 Å and 4 Cs (2 at 3.61 and 2 at 3.81 Å)"}, "shortest_distances_of_other_pairs_Å": {"Na–Na": 3.05, "Na–Ce": 3.65}, "lowest_mixture_of_other_formulas": [{"formula": "Cs3NaCe2S6", "space_group": "C2/m", "share_of_atoms": 0.444, "formation_energy_eV_per_atom": -1.821, "structure_is_from": "Alexandria"}, {"formula": "CsNaS", "space_group": "P4/nmm", "share_of_atoms": 0.333, "formation_energy_eV_per_atom": -1.323, "structure_is_from": "the Materials Project"}, {"formula": "Na2CeS3", "space_group": "C2/m", "share_of_atoms": 0.222, "formation_energy_eV_per_atom": -1.79, "structure_is_by_analogy": true}], "energy_above_that_mixture_meV_per_atom": 35}, "notes_on_the_results": {"notes": ["Through its 4 S, Na shares edges with 2 Na and 2 Ce, and corners with 2 Na (Na–S–Na 111°) and 1 Ce. Through its 6 S, Ce shares edges with 4 Na and 2 Ce, and corners with 2 Na. That count leaves out Cs.", "No moments survive from a start with parallel spins.", "The band gap is direct, at the zone-boundary point k = (1, 0, −0.5). The conduction bands are as low at Γ, to within 0.01 eV. Here k is in the reciprocal axes of the conventional cell.", "Its Ce comes out tetravalent, with no moment, which is doubtful in a compound without N, O, F or Cl: in our tests Ce was trivalent in all 30 such compounds that had a gap and a measured structure, though most of their formulas ask for that. So the real crystal, if it exists, may have moments on Ce, and then a narrower gap or none, whatever the method's usual error."]}, "run_times": {"relaxation_and_ground_state": ["The learned potential PET-MAD, first guess at the structure, which DFT may not use (9 atoms): 9 s on 4 vCPUs (Intel Xeon).", "r²SCAN+rVV10 single point, 2 runs (9 atoms): 12 s (36 k-points, spin-polarised) and 25 s (160 k-points) on 4 vCPUs (Intel Xeon).", "r²SCAN+rVV10 relaxation (9 atoms, 36 k-points, 5 steps): 19 s on 4 vCPUs (Intel Xeon).", "r²SCAN+rVV10 single point with band energies (9 atoms, 36 k-points, bands at 100 k-points): 9 s on 16 vCPUs (Intel Xeon).", "r²SCAN+rVV10 single point with band energies (9 atoms, 36 k-points, bands at 28 k-points): 19 s on 4 vCPUs (Intel Xeon).", "Together these used 8.0 vCPU-minutes."]}}